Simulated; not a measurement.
{"formula": "Ti3WN4", "space_group": "Pm-3m", "property": "orbital make-up of the electronic states", "method": {"name": "r²SCAN, with Löwdin's projections of the states", "program": "our DFT code", "known_error": "In our tests on 61 crystals, our DFT code and VASP agreed within 0.05 eV on a centre and 1 point on a share nine times in ten, but another choice of orbitals often changes a share by 10 to 60% of itself, and typically moves a centre by 0.1 eV, or by 0.3 for an early metal's d and 0.7 for a metal's p."}, "notes": ["Our DFT code projects the states on free atoms' orbitals, made orthogonal by Löwdin's method, and our own script averages over energy, so counts and shares are approximate.", "A shell's centre is the mean energy of the middle 80% of its filled states, over all its element's atoms, and its marks are the means around their 10% and 90% points. Its count includes its share of the bonds, so a formally empty shell has one too.", "What a shell has below the lowest energy that is counted, as in the 2s bands of N, O and F, is left out, so its count can be short.", "Energies are from the Fermi level, and states are counted down to −12 eV. A shell may have gaps between its marks, so its centre is a mean and needn't be a level. Weight in a distant band can pull a mark far out, and the centre too.", "Densities of states are of both spins, and are converged to about 5%, except beside narrow peaks and in dips. Those at the Fermi level are averaged over about 0.1 eV, so beside a steep edge they take in its tail.", "The rest of the states lies in shells that aren't named, such as most elements' outer s, or in no orbital, as between the atoms. Most metals' empty p shells aren't projected on, so their neighbours' counts and shares take in part of that weight.", "These states are calculated without spin–orbit coupling, which would split W 5d."], "structure": {"cell": {"a": 4.253}, "sites": [["Ti", "3c", 0, 0.5, 0.5], ["W", "1a", 0, 0, 0], ["N", "1b", 0.5, 0.5, 0.5], ["N", "3d", 0.5, 0, 0]], "relaxed_in": "r²SCAN", "starting_structure": "an ordered model of a disordered alloy, made by putting other elements into a structure from the Materials Project or the Crystallography Open Database and relaxing it with the learned potential PET-OMat"}, "values": {"filled_shells": {"Ti 3d": {"electrons_per_atom": 2.5, "centre_eV": -4.04, "lower_mark_eV": -7.3, "upper_mark_eV": -0.4}, "W 5d": {"electrons_per_atom": 4.2, "centre_eV": -4.82, "lower_mark_eV": -8.2, "upper_mark_eV": -0.5}, "N 2p": {"electrons_per_atom": 4.2, "centre_eV": -6.15, "lower_mark_eV": -8.1, "upper_mark_eV": -3.7}}, "states_at_the_fermi_level_per_eV_per_atom": 0.49, "mean_states_per_eV_per_atom_in_ranges_from_the_fermi_level": {"−1.5 to 0 eV": 0.34, "−0.3 to 0 eV": 0.44, "0 to 0.3 eV": 0.53, "0 to 1.5 eV": 0.74}, "shares_at_the_fermi_level_percent": {"Ti 3d": 55, "W 5d": 27, "N 2p": 15, "the rest": 3}, "states_at_the_fermi_level_per_eV_per_atom_of_its_element": {"Ti 3d": 0.72, "W 5d": 1.08, "N 2p": 0.15}}, "ground_state": {"method": "r²SCAN", "program": "our DFT code", "energy_above_hull_meV_per_atom": 138, "magnetic_order": "none"}, "notes_on_the_results": {"notes": ["Within 1.5 eV of the Fermi level the density of states, per eV and atom and averaged over about 0.1 eV, is highest (1.27) at the upper end of that range. Within 1.5 eV of the Fermi level it is lowest (0.21) at the lower end of that range."]}, "run_times": {"this_property": ["Our DFT code, r²SCAN single point with density of states (8 atoms, 8×8×8 k-mesh, 16×16×16 k-mesh for the density of states): 12 s on 4 vCPUs (AMD EPYC)."]}}